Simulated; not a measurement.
{"molecule": "SbCl2(OtBu)", "what": "The cross section and rate for the ionisation of (tert-butoxo)dichloroantimony by electrons, with its polarisability, in the gas", "formula": "C4H9Cl2OSb", "ligands": {"OtBu": "tert-butoxo"}, "about": "Each species is calculated as one molecule in vacuum, in its lowest form found. Molecules are chosen to fill series, and some have never been made.", "series": ["The ions of MCl2(OtBu), in the gas", "The ions of Sb(OtBu)X2, in the gas", "The ions of SbCl2X, in the gas"], "method": {"structure": "The lowest form found of the neutral, a singlet, from starts that the learned potential OrbMol-v2 proposed. It was relaxed in ωB97X-D3(BJ), in PySCF.", "cross_section": "The binary-encounter-Bethe (BEB) model of Kim and Rudd (Phys. Rev. A 50, 3954), a formula with no fitted constant, on the binding and kinetic energies of Hartree–Fock orbitals from PySCF 2.15.1. Those are in def2-TZVP. The level with the largest share (54%) of the orbital that ωB97X-D3(BJ)'s ion lacks is moved to ωB97M-V's vertical ionisation energy, as is any that lies above that, and the others keep Hartree–Fock's energies, which are often too deep. The rates depend strongly on those levels, so they're rougher than the peak. It's the total over all the ions that a collision gives, but leaves out excitation followed by autoionisation. Orbitals of like energies are listed together. Atoms beyond Ne have that basis uncontracted, and SBKJC core potentials, after Huo and Kim (Chem. Phys. Lett. 319, 576). Ionisation from those cores is left out.", "on_G₀W₀'s_levels": "The same sum, on ωB97X-D3(BJ)'s orbitals in that basis, with their binding energies from PySCF's G₀W₀ (density-fitted, by analytic continuation), and with no level moved. Each estimates a band of the photoelectron spectrum, without spin–orbit coupling, though beyond about 20 eV a real band often breaks up into satellites. Levels that DFT puts deeper than 40 eV only keep DFT's energies, and are marked so. A level's make-up is Löwdin's, in the free atoms' orbitals.", "dipole_and_polarisability": "ωB97M-V without its VV10 term, in PySCF, with all electrons in x2c-TZVPPall and diffuse functions. The polarisability is the electronic part alone, from the dipole in small static fields."}, "checks_against_measurements": ["On 13 measured peak cross sections of main-group molecules (etchants, CO2 and halides of Si, Ga, Ge and Sn), BEB on Hartree–Fock's levels is off by a mean of 1.54 Å² (20.6%), and it misses the limits that were set beforehand (20% in values, 50% in their differences, and 85% of those with the right sign). Its mean signed error is -9.8%, and its largest is 3.71 Å². Its differences between related molecules are 38% off, and 10 of the 11 that are clearly not zero have the right sign. On those 13, BEB on G₀W₀'s levels is off by 22.7%, and misses the limits too. On 7 more (alcohols, oxides of nitrogen and C2H2), which are too few to judge, the two are off by 12.5% and 20.6%, or 16.1% and 19.5% with a rough value for SiMe4.", "The rates, and the cross sections away from the peak, aren't checked.", "On 240 measured photoelectron bands up to 20 eV, of 50 small closed-shell molecules with no metal (matched in order), G₀W₀ is off by a mean of 0.24 eV (1.6%) and at most 1.0 eV, which passes the limit of 3% that was set beforehand. On 58 measured first bands of closed shells, many with heavy atoms, G₀W₀ is off by a mean of 0.15 eV (1.3%) and at most 0.5 eV, which passes the limit of 3% that was set beforehand. Radicals' aren't checked.", "On 16 measured polarisabilities (of hydrides, halides, three metallocenes and OsO4), ωB97M-V is off by a mean of 0.31 Å³ (3.6%), which passes the limit of 6% that was set beforehand, as do its trends. It had no case like this one, so this counts as unchecked."], "vertical_ionisation_energy_eV": {"ωB97M-V": 10.15, "PBE0-D3(BJ)": 9.79, "r²SCAN-D4": 9.53, "B2GP-PLYP-D3(BJ)": 10.33, "CCSD(T)": 10.28}, "Hartree–Fock_orbitals_[binding_eV,kinetic_eV,electrons]": [[10.7, 22.4, 2], [12.0, 42.4, 4, "moved to the ionisation energy"], [12.2, 24.7, 2], [12.7, 27.0, 2], [13.1, 26.3, 2], [13.4, 22.9, 2], [13.8, 35.1, 4], [14.1, 28.4, 2], [14.5, 24.7, 2], [14.7, 32.8, 2], [15.4, 29.4, 4], [16.9, 27.7, 2], [17.2, 32.0, 4], [19.1, 28.5, 2], [21.7, 35.6, 2], [25.6, 34.9, 4], [29.1, 37.2, 2], [29.2, 16.8, 2], [29.9, 14.3, 2], [36.6, 67.0, 2], [305.8, 435.9, 8], [559.5, 794.4, 2]], "BEB_cross_section_Å²": {"12 eV": 0.588, "15 eV": 2.56, "20 eV": 7.54, "30 eV": 14.7, "50 eV": 20.7, "70 eV": 21.9, "100 eV": 21.3, "200 eV": 16.8, "500 eV": 9.75, "1000 eV": 5.89}, "its_peak": {"eV": 74, "Å²": 21.9}, "BEB_rate_coefficient_for_Maxwellian_electrons_m³_per_s": {"kT = 2 eV": {"value": 4e-16, "with_the_methods'_highest_and_lowest_ionisation_energies": [3.8e-16, 4.9e-16]}, "kT = 3 eV": {"value": 3.7e-15, "with_the_methods'_highest_and_lowest_ionisation_energies": [3.6e-15, 4.1e-15]}, "kT = 5 eV": {"value": 2.6e-14, "with_the_methods'_highest_and_lowest_ionisation_energies": [2.6e-14, 2.8e-14]}, "kT = 10 eV": {"value": 1.5e-13, "with_the_methods'_highest_and_lowest_ionisation_energies": [1.4e-13, 1.5e-13]}}, "on_G₀W₀'s_levels": {"G₀W₀_levels_[binding_eV,kinetic_eV,electrons,make-up]": [[10.3, 27.4, 2, "43% Cl 3p, 21% Sb 5p"], [10.8, 46.7, 4, "40% O 2p, 28% C 2p"], [11.4, 24.7, 2, "98% Cl 3p"], [11.7, 26.3, 2, "86% Cl 3p"], [12.1, 27.0, 2, "74% Cl 3p"], [12.5, 27.9, 2, "40% Cl 3p, 26% C 2p"], [12.7, 33.3, 4, "41% C 2p, 22% H 1s"], [13.3, 28.7, 2, "53% C 2p, 39% H 1s"], [13.6, 25.5, 2, "43% Cl 3p, 26% C 2p"], [13.7, 30.7, 2, "35% C 2p, 22% H 1s"], [14.3, 28.3, 4, "44% C 2p, 26% H 1s"], [15.6, 29.9, 4, "58% C 2p, 20% H 1s"], [16.0, 31.2, 2, "43% C 2p"], [17.4, 30.9, 2, "24% C 2p"], [19.5, 32.7, 2, "29% O 2p, 23% Sb 5s"], [22.6, 35.7, 4, "47% C 2s, 31% H 1s"], [24.5, 15.1, 2, "90% Cl 3s"], [25.1, 40.5, 2, "49% C 2s"], [25.3, 14.3, 2, "76% Cl 3s"], [30.6, 66.1, 2, "63% O 2s"], [279.9, 435.5, 8, "99% C 1s", "DFT's"], [523.2, 793.8, 2, "100% O 1s", "DFT's"]], "BEB_cross_section_Å²": {"12 eV": 0.524, "15 eV": 3.26, "20 eV": 8.97, "30 eV": 16.9, "50 eV": 23.2, "70 eV": 24.3, "100 eV": 23.4, "200 eV": 18.3, "500 eV": 10.6, "1000 eV": 6.37}, "its_peak": {"eV": 71, "Å²": 24.3}, "BEB_rate_coefficient_for_Maxwellian_electrons_m³_per_s": {"kT = 2 eV": 4.6e-16, "kT = 3 eV": 4.3e-15, "kT = 5 eV": 3.1e-14, "kT = 10 eV": 1.7e-13}, "agreement": "Its first level, at 10.35 eV, is 2% above ωB97M-V's vertical ionisation energy. Its peak is 11% above that on Hartree–Fock's levels, and its rate at kT = 3 eV is 18% above theirs."}, "in_ωB97M-V": {"dipole_moment_D": 1.93, "mean_polarisability_Å³": 18.0}, "atoms_in_ωB97X-D3(BJ)_Å": "Sb 0.000 0.000 0.000; Cl 1.793 -1.273 0.806; Cl 0.744 0.063 -2.224; C -2.221 -2.152 -2.187; C -1.607 -2.541 -0.842; C -0.314 -3.333 -1.031; C -2.606 -3.335 0.000; O -1.368 -1.326 -0.087; H -2.497 -3.053 -2.757; H -3.128 -1.548 -2.029; H -1.510 -1.568 -2.788; H 0.127 -3.597 -0.060; H 0.427 -2.761 -1.608; H -0.528 -4.262 -1.581; H -2.170 -3.579 0.981; H -3.521 -2.747 0.161; H -2.876 -4.274 -0.508", "run_times": ["ωB97X-D3(BJ) relaxations of a neutral species, with its vibrations, and its single points in four functionals and with spin–orbit coupling, and its ions at that structure, its Hartree–Fock orbitals and its dipole in small fields, in PySCF (17 atoms): 1,236 s on 8 vCPUs (AMD EPYC).", "ωB97X-D3(BJ) single points of a neutral and its cation, with the neutral's Hartree–Fock orbitals and G0W0 levels, in PySCF (17 atoms): 261 s on 8 vCPUs (AMD EPYC)."]}